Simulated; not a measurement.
{"material": "LaNi₃ on InP(001)", "family": "metallic compounds on III–V and II–VI semiconductors", "design": {"semiconductor": "InP", "face": "(001)", "contact": "LaNi3"}, "name": "LaNi₃ on InP(001)", "semiconductor": "InP", "semiconductor_face": "(001)", "contact": "LaNi3", "contact_structure": "relaxed from COD 1539220", "contact_space_group": "R-3m", "spin": "none, so any magnetic order is left out", "terminating_element": null, "segregated_element": null, "method": "Periodic cells of alternating semiconductor and contact, each with two interfaces and its own orientation of the contact, which takes the strain. The learned potential PET-MAD chose each cell's endings and arrangement. Our DFT code then relaxed all but the semiconductor's middle in r²SCAN (PAW, 480 eV). A barrier joins r²SCAN's Fermi level to the bulk's HSE06 band edges through the electrostatic potential in that middle, with spin–orbit coupling in the valence edge. It and the interface energy are means of the cell's two interfaces. The interface energy is against the bulk semiconductor and the strained contact, whose strain energy is the learned potential's, at the chemical potentials given, which are in the middle of any range that is left free, and against the pure element for any added atoms. That with no reservoir has each cell at the potentials that favour it least, of those that the two crystals allow. A relaxation has settled once its forces are under 0.12 eV/Å and the next step promises under 0.03 eV, or once they are under 0.35 eV/Å and two steps have gained under 0.03 eV.", "check_against_measurements": {"summary": "This method failed its comparison with measurements on such contacts. Against 47 published barriers of cleanly laid contacts on III–V crystals, nearly all pure metals and two on an antimony-covered face, it was 0.30 eV off (root mean square), and 0.19 eV too low on average. The difference between two contacts on one crystal was 0.22 eV off, which is worse than the 0.17 eV of predicting none, though the difference between two semiconductors under one metal did beat that. These compounds, the ordered alloys and interface energies are unchecked. So these values are this method's, and aren't known to be a real contact's.", "properties": {}}, "notes": ["every interface is clean and at 0 K; the search lets the outer 3 to 4 Å of each crystal mix, which for a reactive metal can take up most or all of the contact, as that may be only 11 Å thick", "the search is short and can miss the lowest arrangement, and the barriers have no image lowering or band bending", "the k-mesh is shifted to leave out the zone's centre, so states at a band's very edge aren't sampled; a negative barrier means that the Fermi level lies in the band, and its size is rough", "VASP supplied the band edges' small steps from the k-mesh to the true extrema, and the spin–orbit shift"], "caution": "Some of these results are doubtful; see the notes after them.", "electron_barrier_eV": -0.17, "hole_barrier_eV": 1.51, "hse06_band_gap_eV": 1.34, "interface_energy_J_per_m2": -1.45, "interface_energy_with_no_reservoir_J_per_m2": -0.82, "values_are": "means over the cells", "cells_without_a_result": 0, "barrier_standard_error_eV": 0.31, "barrier_standard_error_is": "from the difference between a cell's two interfaces", "chemical_potentials_against_the_elements_eV": {"In": -0.38, "P": -0.38, "La": -0.52, "Ni": -0.17}, "cells": [{"contact_face": "(0001)", "contact_strains_percent": [-0.1, -3.8], "area_angstrom2": 104.6, "formula": "In48La43Ni95P54", "electron_barrier_eV": -0.17, "hole_barrier_eV": 1.51, "interface_energy_J_per_m2": -1.45, "rough_electron_barriers_at_the_semiconductors_upper_and_lower_faces_from_the_field_in_its_middle_eV": [0.14, -0.48], "k_mesh": [4, 2, 1], "largest_force_eV_per_angstrom": 0.085, "relaxation_settled": true, "thickest_mixed_layer_angstrom": 3.3, "contact_atoms": 138, "contact_atoms_over_3.6_angstrom_from_the_semiconductors": 102, "structure_from_the_learned_potential": {"lattice_angstrom": [[-8.349, 0.0, 0.0], [-4.174, -12.523, 0.0], [-1.426, 0.412, 46.554]], "species": ["Ni", "Ni", "Ni", "Ni", "Ni", "Ni", "Ni", "Ni", "Ni", "Ni", "Ni", "Ni", "Ni", "Ni", "Ni", "La", "La", "La", "La", "La", "P", "Ni", "Ni", "Ni", "Ni", "Ni", "La", "La", "P", "P", "P", "P", "P", "La", "La", "La", "La", "In", "In", "In", "In", "In", "In", "P", "P", "P", "P", "P", "P", "In", "In", "In", "In", "In", "In", "P", "P", "P", "P", "P", "P", "In", "In", "In", "In", "In", "In", "P", "P", "P", "P", "P", "P", "In", "In", "In", "In", "In", "In", "P", "P", "P", "P", "P", "P", "In", "In", "In", "In", "In", "In", "P", "P", "P", "P", "P", "P", "In", "In", "In", "In", "In", "In", "P", "P", "P", "P", "P", "P", "In", "In", "In", "In", "In", "In", "P", "P", "P", "P", "P", "P", "In", "In", "In", "In", "In", "La", "In", "La", "La", "P", "La", "La", "P", "P", "La", "P", "P", "P", "La", "Ni", "Ni", "Ni", "Ni", "Ni", "La", "La", "La", "La", "La", "Ni", "Ni", "Ni", "Ni", "Ni", "Ni", "Ni", "Ni", "Ni", "Ni", "Ni", "Ni", "Ni", "Ni", "Ni", "Ni", "Ni", "Ni", "Ni", "Ni", "La", "La", "La", "La", "La", "Ni", "Ni", "Ni", "Ni", "Ni", "Ni", "Ni", "Ni", "Ni", "Ni", "Ni", "Ni", "Ni", "Ni", "Ni", "Ni", "Ni", "Ni", "Ni", "Ni", "La", "La", "La", "La", "La", "Ni", "Ni", "Ni", "Ni", "Ni", "La", "La", "La", "La", "La", "Ni", "Ni", "Ni", "Ni", "Ni", "Ni", "Ni", "Ni", "Ni", "Ni", "Ni", "Ni", "Ni", "Ni", "Ni", "Ni", "Ni", "Ni", "Ni", "Ni", "La", "La", "La", "La", "La", "Ni", "Ni", "Ni", "Ni", "Ni"], "cartesian_positions_angstrom": [[-4.032, -11.452, -16.85], [-3.999, -8.876, -16.828], [-4.021, -3.854, -16.701], [-6.108, -10.11, -16.756], [-3.953, -6.382, -16.693], [-4.015, -1.343, -16.685], [-6.092, -5.235, -16.674], [-8.121, -1.468, -16.657], [-8.263, -11.35, -16.677], [-1.908, -2.574, -16.659], [-10.239, -7.633, -16.665], [-8.177, -6.452, -16.637], [-8.208, -8.887, -16.641], [-8.179, -3.933, -16.54], [-6.058, -0.179, -16.528], [-6.029, -12.44, -15.252], [-10.759, -10.156, -15.166], [-5.746, -7.711, -15.072], [-2.034, -4.896, -15.003], [-5.966, -3.256, -14.762], [-7.344, -0.58, -14.741], [-7.587, -10.133, -14.718], [-3.378, -2.408, -14.678], [-7.607, -5.409, -14.566], [-2.997, -7.489, -14.574], [-8.78, -2.353, -14.424], [-4.598, 0.001, -13.32], [-8.622, -8.15, -13.167], [-6.222, -10.299, -12.963], [-2.119, -2.22, -12.943], [-6.4, -5.925, -12.751], [-2.568, -6.471, -12.587], [-10.75, -10.422, -12.303], [-0.223, 0.015, -11.974], [-8.47, -4.005, -11.778], [-4.337, -8.468, -11.489], [-4.21, -4.448, -11.476], [-6.028, -1.838, -10.677], [-7.077, -10.467, -10.454], [-3.002, -1.727, -10.405], [-6.978, -6.421, -10.186], [-9.883, -6.469, -10.141], [-9.808, -10.53, -10.016], [-2.11, -4.082, -9.142], [-6.295, -4.112, -9.106], [-6.141, -12.419, -8.99], [-6.214, -8.48, -8.915], [-10.526, -8.433, -8.732], [-6.235, -0.109, -8.766], [-8.329, -8.369, -7.313], [-8.374, -4.115, -7.486], [-4.245, -8.336, -7.265], [-4.192, -4.17, -7.508], [-4.075, -0.034, -7.362], [0.024, -0.012, -7.349], [-8.343, -6.207, -5.973], [-8.362, -2.108, -5.928], [-4.186, -6.199, -5.941], [-4.154, -2.146, -5.948], [-8.334, -10.469, -5.901], [-4.187, -10.456, -5.891], [-6.262, -10.436, -4.428], [-6.262, -6.262, -4.428], [-10.436, -10.436, -4.428], [-2.087, -6.262, -4.428], [-2.087, -2.087, -4.428], [-6.262, -2.087, -4.428], [-6.262, -8.349, -2.952], [-6.262, -4.174, -2.952], [-10.436, -8.349, -2.952], [-2.087, -4.174, -2.952], [-6.262, -12.524, -2.952], [-10.436, -12.524, -2.952], [0.0, 0.0, -1.476], [-4.174, -8.349, -1.476], [-4.174, 0.0, -1.476], [-8.349, -8.349, -1.476], [-8.349, -4.174, -1.476], [-4.174, -4.174, -1.476], [-4.174, -10.436, 0.0], [-4.174, -6.262, 0.0], [-8.349, -10.436, 0.0], [-8.349, -6.262, 0.0], [-8.349, -2.087, 0.0], [-4.174, -2.087, 0.0], [-6.262, -2.087, 1.476], [-10.436, -10.436, 1.476], [-2.087, -2.087, 1.476], [-6.262, -10.436, 1.476], [-6.262, -6.262, 1.476], [-2.087, -6.262, 1.476], [-10.436, -12.524, 2.952], [-10.436, -8.349, 2.952], [-6.262, -12.524, 2.952], [-6.262, -8.349, 2.952], [-6.262, -4.174, 2.952], [-2.087, -4.174, 2.952], [-4.174, -4.174, 4.428], [-4.174, 0.0, 4.428], [-8.349, -4.174, 4.428], [0.0, 0.0, 4.428], [-4.174, -8.349, 4.428], [-8.349, -8.349, 4.428], [-4.286, -2.095, 5.889], [-8.318, -10.446, 5.904], [-8.377, -2.108, 5.937], [-4.128, -10.44, 5.874], [-4.184, -6.246, 5.949], [-8.301, -6.242, 5.936], [-2.053, -6.168, 7.382], [-2.203, -2.119, 7.303], [-6.246, -6.225, 7.479], [-6.307, -2.116, 7.45], [-10.421, -10.568, 7.358], [-6.199, -10.332, 7.318], [-10.339, -8.396, 8.62], [-1.96, 0.023, 8.645], [-2.232, -4.116, 8.945], [-6.182, -8.367, 9.06], [-6.245, -4.119, 9.106], [-6.262, -0.084, 9.071], [-8.091, -11.792, 10.025], [-8.492, -3.302, 10.206], [-8.558, -8.834, 10.4], [-8.553, -0.27, 10.508], [-3.708, -8.514, 10.478], [-6.433, -6.288, 11.089], [-2.937, -5.411, 11.159], [-5.085, -2.41, 11.353], [-5.984, -10.144, 12.305], [-8.777, -4.855, 12.36], [-10.285, -11.523, 12.331], [-1.297, -2.053, 13.138], [-7.55, -12.389, 13.366], [-3.867, -4.085, 13.337], [-9.725, -7.478, 13.293], [-6.846, -1.57, 13.566], [-6.865, -7.736, 13.656], [-3.446, -9.644, 13.74], [-6.516, -4.659, 14.511], [-3.626, -4.754, 15.399], [-6.921, -12.353, 15.499], [-7.597, -2.265, 15.531], [-7.627, -7.158, 15.613], [-10.983, -9.655, 15.705], [-4.601, -1.806, 15.572], [-8.316, -9.954, 15.674], [-4.652, -7.621, 15.703], [-4.228, -12.031, 15.697], [-9.4, -4.72, 15.892], [-4.794, -4.748, 17.434], [-6.836, -3.51, 17.433], [-8.758, -12.249, 17.481], [-8.892, -2.256, 17.479], [-2.723, -6.015, 17.51], [-8.913, -7.216, 17.527], [-6.852, -5.947, 17.488], [-4.582, -9.74, 17.522], [-2.716, -3.462, 17.511], [-6.62, -11.029, 17.53], [-6.735, -1.01, 17.526], [-2.501, -0.98, 17.53], [-6.746, -8.464, 17.567], [-10.8, -10.992, 17.619], [-10.87, -8.473, 17.653], [-10.244, -7.181, 19.559], [-6.1, -4.713, 19.49], [-1.884, -2.234, 19.511], [-10.124, -12.292, 19.51], [-5.977, -9.772, 19.508], [-8.806, -9.741, 19.409], [-4.732, -7.231, 19.422], [-8.92, -4.718, 19.454], [-4.698, -2.251, 19.37], [-4.622, -12.27, 19.41], [-3.404, -4.755, 19.529], [-7.525, -2.289, 19.519], [-7.45, -12.284, 19.536], [-11.648, -9.722, 19.579], [-7.557, -7.176, 19.544], [-2.626, -5.977, 21.535], [-6.789, -3.49, 21.515], [-2.591, -0.993, 21.513], [-10.926, -11.015, 21.494], [-6.774, -8.494, 21.482], [-10.944, -8.481, 21.528], [-6.79, -5.975, 21.515], [-2.622, -3.482, 21.505], [-6.765, -0.99, 21.483], [-6.754, -10.999, 21.495], [-8.877, -7.23, 21.562], [-4.722, -4.732, 21.54], [-8.873, -2.24, 21.541], [-8.843, -12.26, 21.542], [-4.681, -9.75, 21.556], [-8.858, -9.747, 22.902], [-4.704, -7.234, 22.916], [-8.876, -4.724, 22.935], [-4.704, -2.238, 22.905], [-4.677, -12.267, 22.906], [-10.275, -7.23, 23.689], [-6.111, -4.729, 23.704], [-1.924, -2.238, 23.694], [-10.261, -12.258, 23.675], [-6.096, -9.749, 23.683], [-3.337, -4.727, 24.466], [-7.496, -2.236, 24.489], [-7.492, -12.26, 24.418], [-11.672, -9.749, 24.422], [-7.505, -7.237, 24.441], [-3.325, -7.233, 25.812], [-7.511, -4.734, 25.87], [-3.326, -2.229, 25.846], [-11.673, -12.257, 25.816], [-7.517, -9.746, 25.812], [-9.602, -8.482, 25.844], [-5.425, -5.973, 25.86], [-9.597, -3.484, 25.887], [-5.421, -0.964, 25.874], [-5.419, -11.01, 25.854], [-9.598, -5.99, 25.872], [-5.424, -3.48, 25.899], [-1.24, -1.0, 25.87], [-9.601, -11.004, 25.852], [-5.419, -8.49, 25.855], [-8.926, -9.725, 27.828], [-4.633, -7.18, 27.815], [-8.916, -4.749, 27.884], [-4.678, -2.18, 27.855], [-4.629, -12.338, 27.842], [-7.514, -12.252, 27.848], [-11.701, -9.749, 27.871], [-7.513, -7.234, 27.9], [-3.329, -4.702, 27.955], [-7.497, -2.262, 28.024], [-10.322, -7.244, 27.869], [-6.14, -4.756, 27.886], [-1.947, -2.244, 27.902], [-10.366, -12.226, 27.894], [-6.178, -9.75, 27.81]]}, "structure_relaxed_in_r2scan": {"lattice_angstrom": [[-8.349, 0.0, 0.0], [-4.174, -12.523, 0.0], [-1.425, 0.392, 46.629]], "species": ["Ni", "Ni", "Ni", "Ni", "Ni", "Ni", "Ni", "Ni", "Ni", "Ni", "Ni", "Ni", "Ni", "Ni", "Ni", "La", "La", "La", "La", "La", "P", "Ni", "Ni", "Ni", "Ni", "Ni", "La", "La", "P", "P", "P", "P", "P", "La", "La", "La", "La", "In", "In", "In", "In", "In", "In", "P", "P", "P", "P", "P", "P", "In", "In", "In", "In", "In", "In", "P", "P", "P", "P", "P", "P", "In", "In", "In", "In", "In", "In", "P", "P", "P", "P", "P", "P", "In", "In", "In", "In", "In", "In", "P", "P", "P", "P", "P", "P", "In", "In", "In", "In", "In", "In", "P", "P", "P", "P", "P", "P", "In", "In", "In", "In", "In", "In", "P", "P", "P", "P", "P", "P", "In", "In", "In", "In", "In", "In", "P", "P", "P", "P", "P", "P", "In", "In", "In", "In", "In", "La", "In", "La", "La", "P", "La", "La", "P", "P", "La", "P", "P", "P", "La", "Ni", "Ni", "Ni", "Ni", "Ni", "La", "La", "La", "La", "La", "Ni", "Ni", "Ni", "Ni", "Ni", "Ni", "Ni", "Ni", "Ni", "Ni", "Ni", "Ni", "Ni", "Ni", "Ni", "Ni", "Ni", "Ni", "Ni", "Ni", "La", "La", "La", "La", "La", "Ni", "Ni", "Ni", "Ni", "Ni", "Ni", "Ni", "Ni", "Ni", "Ni", "Ni", "Ni", "Ni", "Ni", "Ni", "Ni", "Ni", "Ni", "Ni", "Ni", "La", "La", "La", "La", "La", "Ni", "Ni", "Ni", "Ni", "Ni", "La", "La", "La", "La", "La", "Ni", "Ni", "Ni", "Ni", "Ni", "Ni", "Ni", "Ni", "Ni", "Ni", "Ni", "Ni", "Ni", "Ni", "Ni", "Ni", "Ni", "Ni", "Ni", "Ni", "La", "La", "La", "La", "La", "Ni", "Ni", "Ni", "Ni", "Ni"], "cartesian_positions_angstrom": [[-4.053, -11.423, -16.898], [-4.02, -8.854, -16.79], [-4.027, -3.84, -16.699], [-6.13, -10.091, -16.762], [-3.97, -6.367, -16.678], [-4.001, -1.316, -16.692], [-6.099, -5.212, -16.653], [-8.148, -1.435, -16.658], [-8.254, -11.341, -16.692], [-1.918, -2.587, -16.661], [-10.264, -7.618, -16.623], [-8.198, -6.434, -16.618], [-8.231, -8.873, -16.616], [-8.189, -3.921, -16.535], [-6.071, -0.163, -16.526], [-6.034, -12.444, -15.265], [-10.745, -10.186, -15.167], [-5.823, -7.709, -15.054], [-2.049, -4.933, -15.001], [-5.984, -3.268, -14.691], [-7.347, -0.604, -14.724], [-7.601, -10.156, -14.71], [-3.431, -2.425, -14.692], [-7.602, -5.37, -14.528], [-3.037, -7.477, -14.496], [-8.794, -2.395, -14.445], [-4.622, 0.024, -13.298], [-8.648, -8.141, -13.153], [-6.266, -10.28, -12.952], [-2.151, -2.259, -12.987], [-6.372, -5.927, -12.706], [-2.523, -6.415, -12.515], [-10.747, -10.381, -12.302], [-0.228, -0.007, -12.093], [-8.515, -3.996, -11.788], [-4.387, -8.425, -11.572], [-4.176, -4.379, -11.454], [-6.209, -1.848, -10.576], [-7.052, -10.533, -10.448], [-3.054, -1.598, -10.502], [-6.96, -6.39, -10.178], [-9.862, -6.48, -10.078], [-9.794, -10.541, -10.018], [-2.118, -4.097, -9.135], [-6.294, -4.106, -9.062], [-6.141, -12.443, -8.943], [-6.225, -8.482, -8.948], [-10.496, -8.469, -8.715], [-6.2, -0.085, -8.714], [-8.306, -8.366, -7.326], [-8.392, -4.096, -7.501], [-4.244, -8.354, -7.296], [-4.177, -4.204, -7.513], [-4.044, -0.043, -7.35], [0.038, -0.002, -7.343], [-8.344, -6.203, -5.964], [-8.359, -2.1, -5.908], [-4.184, -6.226, -5.926], [-4.154, -2.159, -5.933], [-8.33, -10.463, -5.888], [-4.186, -10.448, -5.872], [-6.262, -10.436, -4.428], [-6.262, -6.262, -4.428], [-10.436, -10.436, -4.428], [-2.087, -6.262, -4.428], [-2.087, -2.087, -4.428], [-6.262, -2.087, -4.428], [-6.262, -8.349, -2.952], [-6.262, -4.174, -2.952], [-10.436, -8.349, -2.952], [-2.087, -4.174, -2.952], [-6.262, -12.524, -2.952], [-10.436, -12.524, -2.952], [0.0, 0.0, -1.476], [-4.174, -8.349, -1.476], [-4.174, 0.0, -1.476], [-8.349, -8.349, -1.476], [-8.349, -4.174, -1.476], [-4.174, -4.174, -1.476], [-4.174, -10.436, 0.0], [-4.174, -6.262, 0.0], [-8.349, -10.436, 0.0], [-8.349, -6.262, 0.0], [-8.349, -2.087, 0.0], [-4.174, -2.087, 0.0], [-6.262, -2.087, 1.476], [-10.436, -10.436, 1.476], [-2.087, -2.087, 1.476], [-6.262, -10.436, 1.476], [-6.262, -6.262, 1.476], [-2.087, -6.262, 1.476], [-10.436, -12.524, 2.952], [-10.436, -8.349, 2.952], [-6.262, -12.524, 2.952], [-6.262, -8.349, 2.952], [-6.262, -4.174, 2.952], [-2.087, -4.174, 2.952], [-4.174, -4.174, 4.428], [-4.174, 0.0, 4.428], [-8.349, -4.174, 4.428], [0.0, 0.0, 4.428], [-4.174, -8.349, 4.428], [-8.349, -8.349, 4.428], [-4.274, -2.096, 5.861], [-8.33, -10.439, 5.884], [-8.354, -2.111, 5.911], [-4.123, -10.431, 5.84], [-4.177, -6.258, 5.928], [-8.333, -6.246, 5.899], [-2.058, -6.196, 7.394], [-2.186, -2.114, 7.268], [-6.274, -6.259, 7.419], [-6.282, -2.102, 7.448], [-10.425, -10.542, 7.363], [-6.2, -10.334, 7.291], [-10.28, -8.4, 8.674], [-1.93, 0.026, 8.549], [-2.308, -4.115, 8.891], [-6.184, -8.368, 8.976], [-6.242, -4.19, 9.026], [-6.217, -0.044, 8.989], [-7.969, -12.174, 10.183], [-8.512, -3.353, 10.063], [-8.448, -9.038, 10.368], [-8.5, -0.214, 10.378], [-3.74, -8.634, 10.426], [-6.403, -6.367, 11.087], [-2.935, -5.377, 11.157], [-5.305, -2.461, 11.306], [-5.926, -10.14, 12.357], [-8.709, -4.84, 12.302], [-10.202, -11.599, 12.314], [-1.386, -2.019, 12.93], [-7.432, -12.24, 13.61], [-3.881, -3.975, 13.322], [-9.644, -7.485, 13.168], [-6.959, -1.521, 13.6], [-6.828, -7.726, 13.684], [-3.28, -9.635, 13.717], [-6.474, -4.66, 14.578], [-3.618, -4.692, 15.373], [-7.015, -12.206, 15.72], [-7.601, -2.287, 15.555], [-7.593, -7.13, 15.629], [-11.148, -9.741, 15.785], [-4.609, -1.77, 15.539], [-8.425, -9.865, 15.695], [-4.586, -7.59, 15.678], [-4.276, -12.094, 15.683], [-9.383, -4.698, 15.829], [-4.769, -4.733, 17.423], [-6.82, -3.504, 17.452], [-8.772, -12.233, 17.534], [-8.888, -2.241, 17.508], [-2.705, -6.002, 17.498], [-8.898, -7.201, 17.536], [-6.819, -5.94, 17.506], [-4.599, -9.729, 17.552], [-2.711, -3.442, 17.501], [-6.664, -10.956, 17.659], [-6.743, -1.01, 17.534], [-2.521, -0.973, 17.618], [-6.74, -8.438, 17.573], [-10.848, -11.028, 17.685], [-10.876, -8.466, 17.677], [-10.223, -7.161, 19.579], [-6.063, -4.699, 19.497], [-1.864, -2.263, 19.553], [-10.14, -12.32, 19.558], [-5.971, -9.695, 19.57], [-8.835, -9.739, 19.44], [-4.716, -7.198, 19.416], [-8.882, -4.718, 19.44], [-4.696, -2.258, 19.362], [-4.655, -12.25, 19.439], [-3.358, -4.739, 19.551], [-7.535, -2.254, 19.556], [-7.495, -12.281, 19.608], [-11.687, -9.701, 19.628], [-7.564, -7.204, 19.577], [-2.621, -5.972, 21.566], [-6.785, -3.485, 21.536], [-2.593, -0.992, 21.55], [-10.934, -11.01, 21.529], [-6.779, -8.48, 21.536], [-10.946, -8.466, 21.562], [-6.785, -5.964, 21.532], [-2.618, -3.477, 21.543], [-6.773, -0.984, 21.531], [-6.761, -10.983, 21.538], [-8.874, -7.218, 21.602], [-4.713, -4.725, 21.554], [-8.867, -2.235, 21.584], [-8.85, -12.253, 21.601], [-4.68, -9.74, 21.618], [-8.873, -9.735, 22.954], [-4.708, -7.218, 22.953], [-8.881, -4.717, 22.987], [-4.712, -2.24, 22.949], [-4.68, -12.264, 22.964], [-10.28, -7.221, 23.74], [-6.11, -4.727, 23.746], [-1.924, -2.233, 23.735], [-10.273, -12.257, 23.732], [-6.101, -9.736, 23.738], [-3.338, -4.721, 24.509], [-7.497, -2.24, 24.551], [-7.5, -12.256, 24.448], [-11.68, -9.737, 24.477], [-7.51, -7.225, 24.491], [-3.332, -7.23, 25.877], [-7.514, -4.737, 25.934], [-3.326, -2.235, 25.893], [-11.682, -12.255, 25.881], [-7.528, -9.739, 25.858], [-9.61, -8.472, 25.914], [-5.429, -5.976, 25.932], [-9.6, -3.484, 25.961], [-5.425, -0.968, 25.945], [-5.426, -11.004, 25.921], [-9.604, -5.991, 25.956], [-5.428, -3.482, 25.978], [-1.253, -1.002, 25.925], [-9.611, -11.006, 25.914], [-5.428, -8.478, 25.914], [-8.922, -9.725, 27.882], [-4.635, -7.196, 27.89], [-8.921, -4.728, 27.96], [-4.649, -2.178, 27.92], [-4.634, -12.39, 27.895], [-7.524, -12.242, 27.887], [-11.701, -9.763, 27.96], [-7.546, -7.224, 27.991], [-3.329, -4.712, 28.029], [-7.49, -2.276, 28.143], [-10.366, -7.263, 27.97], [-6.152, -4.781, 27.963], [-1.949, -2.224, 27.974], [-10.393, -12.242, 27.964], [-6.194, -9.698, 27.866]]}}], "notes_on_the_results": {"notes": ["in cell 1 the two interfaces together are rich in the semiconductor's anions, as the search could choose among a face's endings and add atoms; a real contact with fewer to draw on could have another barrier", "at electron barriers under 0.09 eV the Fermi level is inside r²SCAN's own conduction band, whose electrons may hold the barrier up", "in its cell the two crystals have mixed, so the interface isn't abrupt: the barrier there is that of the mixed layer found, and not of the contact's own crystal and face, and the interface energy includes the heat of that reaction, as far as this thin cell and short search let it go", "the search could add or remove atoms at the chemical potentials given, as if from a reservoir, and the interface energy includes what that gained; had the two crystals been their only source, with pure elements left over, the same cells would give −0.82 J/m², or less if those elements reacted in turn"]}, "run_times": ["structure search with the learned potential PET-MAD, 2 runs (175 to 240 atoms): 1,123 to 1,695 s each on 16 vCPUs (AMD EPYC).", "r²SCAN relaxation in our DFT code (240 atoms): 842 s on 60 vCPUs (AMD EPYC).", "r²SCAN single point in our DFT code (240 atoms): 1,545 s on 60 vCPUs (AMD EPYC)."]}